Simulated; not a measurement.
{"formula": "Sr2Ag4ZnGa3", "space_group": "P-4m2", "property": "electric field gradients and quadrupole couplings", "method": {"name": "r²SCAN", "program": "dft", "known_error": "In our tests on 74 crystals, 83 quadrupole couplings of various elements lay typically 10% from the measured ones, and within 25% four times in five, though small ones can be far off."}, "caution": "Some of these results are doubtful; see the notes after them.", "values": {"sites": null}, "structure": {"cell": {"a": 4.505, "c": 10.743}, "sites": [["Sr", "2g", 0, 0.5, 0.251], ["Ag", "1a", 0, 0, 0], ["Ag", "1b", 0.5, 0.5, 0], ["Ag", "2g", 0, 0.5, 0.6288], ["Zn", "1c", 0.5, 0.5, 0.5], ["Ga", "1d", 0, 0, 0.5], ["Ga", "2g", 0, 0.5, 0.8722]], "relaxed_in": "r²SCAN", "starting_structure": "a calculated one from the Alexandria database"}, "ground_state": {"method": "r²SCAN", "program": "dft", "energy_above_hull_meV_per_atom": 57, "magnetic_order": "none"}, "notes_on_the_results": {"notes": ["The gradients are for atoms at rest. Vzz is the tensor's principal value of largest size, in 10²¹ V/m², and η its asymmetry. C_Q is the size of eQVzz/h, for ⁶⁹Ga, which has spin 3/2 and Q = +171 mb (Stone, IAEA, INDC(NDS)-0833, 2021). A site's number counts its element's sites in the structure's order. None is given as a value, since a gradient at Ga didn't settle.", "At Ga1, Vzz = −3.07 along c and η = 0, so ⁶⁹Ga has C_Q = 12.7 MHz and its NQR line at 6.34 MHz. A coarser mesh of k-points changes it by 7%.", "The gradient at Ga2 didn't settle, since its Vzz of about +0.68 changes by 0.24 on a coarser mesh of k-points.", "By Löwdin's projections, Ga1's p orbital along the axis of Vzz holds 0.91 electrons, and the two across it 0.91 each on average. These counts move charge from anions to cations, so they compare only between sites with like neighbours, and to about 0.03 electron. In our tests an imbalance of under 0.2 electron followed the gradient poorly.", "Vzz at other sites: Sr +1.03, Ag1 +2.42, Ag2 +2.54, Ag3 +4.18, Zn +1.74.", "At another element's site that isn't called unsure, a coarser mesh of k-points may change the gradient by up to a quarter, or by 0.04 × 10²¹ V/m² where it is small."]}, "run_times": {"this_property": ["r²SCAN single point with electric field gradients (10 atoms, 1,800 k-points): 29 s on 16 vCPUs (AMD EPYC).", "r²SCAN single point with electric field gradients (10 atoms, 800 k-points): 57 s on 4 vCPUs (AMD EPYC).", "r²SCAN single point (10 atoms, 384 k-points): 50 s on 4 vCPUs (AMD EPYC).", "Together these used 15 vCPU-minutes."]}}